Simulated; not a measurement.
{"formula": "ZrVTe4", "space_group": "C2/m", "property": "one free layer's structure and bands, and the energy to peel it off the crystal", "method": {"name": "r²SCAN+rVV10", "program": "dft", "known_error": "Layers with moments or a Hubbard U are all but untested against measurement, and in our tests of r²SCAN+rVV10 on others its exfoliation energies lay within the wide scatter of measurements for three crystals and 35% under the one measurement for a fourth, and of gapless layers only graphene has been compared, whose work function it put 0.3 eV too low."}, "notes": ["The layer's values leave out spin–orbit coupling.", "The free layer keeps the order of spins that it has within the crystal, though the crystal as a whole is antiferromagnetic, and no other was tried.", "r²SCAN can give a metal moments that the real one lacks, so the layer's may be false, and so may the bands that it has with them.", "The shortest contact between the crystal's layers is Te–Te.", "The layer was relaxed with about 14 Å of vacuum between its images, keeping its symmetry, and wasn't tested for distortions or unstable vibrations. Its cell is converged to about 0.3% by its stress, with any steps made between relaxations in fixed cells.", "The space group and the ground state are the bulk crystal's, as are the sizes of the errors in the later notes, though their warnings about the method hold for the layer too.", "The remaining notes are on the crystal's structure and ground state.", "r²SCAN+rVV10 can give a metal moments that are too large, or that the real one lacks, and can choose the wrong order."], "caution": "Some of these results are doubtful; see the notes after them.", "structure": {"free_layer": {"layer_group_in_its_standard_setting": "p2/m11", "cell": {"a": 3.796, "b": 6.61, "gamma": 90.0}, "columns": ["element", "x", "y", "height_Å", "moment_within_its_sphere_μB"], "atoms": [["Zr", 0.0, 0.0, 0.0, 0.04], ["V", 0.5, 0.5, 0.0, 1.72], ["Te", 0.5, 0.8233, -1.809, -0.05], ["Te", 0.0, 0.3481, -1.722, -0.11], ["Te", 0.0, 0.6519, 1.722, -0.11], ["Te", 0.5, 0.1767, 1.809, -0.05]], "relaxed_in": "r²SCAN+rVV10"}, "bulk_crystal": {"cell": {"a": 14.962, "b": 3.826, "c": 6.663, "beta": 116.46}, "sites": [["Zr", "2a", 0, 0, 0], ["V", "2d", 0, 0.5, 0.5], ["Te", "4i", 0.1275, 0, 0.7806], ["Te", "4i", 0.3672, 0, 0.691]], "relaxed_in": "r²SCAN+rVV10", "starting_structure": "a calculated one from the Alexandria database"}}, "values": {"exfoliation_energy_meV_per_Å2": 21.5, "exfoliation_energy_meV_per_atom": 91, "exfoliation_energy_from_a_better_stacking_meV_per_Å2": 22.1, "layer_band_gap_eV": 0.0, "layer_states_at_fermi_level_per_eV_per_atom": 0.36, "layer_work_function_eV": 5.22, "layer_magnetic_order": "ferromagnetic", "layer_net_moment_μB_per_formula_unit": 1.48, "layer_thickness_between_outermost_nuclei_Å": 3.62, "layer_strain_when_freed_percent": -0.8, "layer_spacing_in_the_crystal_Å": 6.7, "shortest_contact_between_layers_Å": 3.8}, "ground_state": {"method": "r²SCAN+rVV10", "program": "dft", "energy_above_hull_meV_per_atom": 80, "magnetic_order": "antiferromagnetic", "kind_of_order_is_decided_in_this_method": false}, "notes_on_the_results": {"notes": ["By an estimate from runs of rigid layers, the crystal would gain 0.6 meV/Å² by sliding its layers to another stacking.", "The remaining notes are on the crystal's structure and ground state.", "The magnetic order is undecided, since the lowest states are too close to rank with confidence."]}, "run_times": {"this_property": ["r²SCAN+rVV10 single point, 11 runs (spin-polarised): from 10 s (6 atoms, 135 k-points, cell with vacuum) to 7.4 min (24 atoms, 405 k-points) on 16 vCPUs (AMD EPYC), summing to 43 min.", "r²SCAN+rVV10 relaxation in a fixed cell, 4 runs (6 atoms, 135 k-points, spin-polarised, cell with vacuum): from 15 s (4 steps) to 21 s (5 steps) on 16 vCPUs (AMD EPYC), summing to 72 s.", "r²SCAN+rVV10 single point with band energies (6 atoms, 135 k-points, bands at 162 k-points, spin-polarised, cell with vacuum): 31 s on 16 vCPUs (AMD EPYC).", "Together these used 12 vCPU-hours."]}}